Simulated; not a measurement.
{"series": "Splitting the dimer of SnZ4, in the gas", "what_changes": "the ligand Z", "about": "These values are gathered from the members' own records, and the series may have further members that aren't given here. A pair of members is compared in the methods that have both. The methods disagree on it if two put it in opposite orders, each by more than any stated margin, and it's otherwise too close to tell if one is within that margin. Signs are counted likewise. A percentage is null where the mean size is within the margin. Agreement between methods doesn't show that they're right.", "quantities": [{"quantity": "the reaction's enthalpy at 298 K, in kJ/mol", "methods_and_checks": ["Single points, in Gaussian bases, on PBE0-D3(BJ) structures, with shared vibrational and spin–orbit terms. CCSD(T) is in a triple-zeta basis, with MP2's correction to quadruple zeta. A member may never have been made. The check that follows covers only the members that are marked as within it. On 20 measured enthalpies of splitting dimers (halides of Li, Na, K, Al, Ga, In, Sn and Fe, and Al2Me6), ωB97M-V is off by a mean of 5 kJ/mol (3.1%), and passes the marks that were set beforehand."], "members": [{"member": "SnF4 (Z = F)", "note": "It's within the check. The dimer is bridged by 2 F.", "ωB97M-V": 75.1, "PBE0-D3(BJ)": 64.3, "r²SCAN-D4": 84.2, "ωB97M(2)": 71.4, "CCSD(T)": 70.9}, {"member": "SnCl4 (Z = Cl)", "note": "It's within the check. The lowest dimer found is a loose pair, with no bonded bridge.", "ωB97M-V": 15.7, "PBE0-D3(BJ)": 14.7, "r²SCAN-D4": 11.5, "ωB97M(2)": 12.8, "CCSD(T)": 12.5}, {"member": "SnBr4 (Z = Br)", "note": "It's within the check. The lowest dimer found is a loose pair, with no bonded bridge.", "ωB97M-V": 15.9, "PBE0-D3(BJ)": 17.1, "r²SCAN-D4": 10.6, "ωB97M(2)": 14.2, "CCSD(T)": 16.1}, {"member": "SnI4 (Z = I)", "note": "It's within the check. The lowest dimer found is a loose pair, with no bonded bridge.", "ωB97M-V": 21.7, "PBE0-D3(BJ)": 24.0, "r²SCAN-D4": 11.7, "ωB97M(2)": 19.7, "CCSD(T)": 20.9}, {"member": "Sn(OH)4 (Z = OH, hydroxo)", "note": "The dimer is bridged by 2 OH.", "ωB97M-V": 127.0, "PBE0-D3(BJ)": 117.8, "r²SCAN-D4": 133.4, "ωB97M(2)": 125.2, "CCSD(T)": 124.9}, {"member": "Sn(OMe)4 (Z = OMe, methoxo)", "note": "The dimer is bridged by 2 OMe.", "ωB97M-V": 152.9, "PBE0-D3(BJ)": 137.6, "r²SCAN-D4": 150.9, "ωB97M(2)": 149.4}, {"member": "Sn(OEt)4 (Z = OEt, ethoxo)", "note": "The dimer is bridged by 2 OEt.", "ωB97M-V": 155.1, "PBE0-D3(BJ)": 138.9, "r²SCAN-D4": 147.6, "ωB97M(2)": 152.1}, {"member": "Sn(OiPr)4 (Z = OiPr, isopropoxo)", "note": "The dimer is bridged by 2 OiPr.", "ωB97M-V": 143.9, "PBE0-D3(BJ)": 127.7, "r²SCAN-D4": 135.2, "ωB97M(2)": 142.3}], "agreement": {"margin": 4.0, "all methods": {"on_each_member's_sign": {"agree": 8, "disagree": 0}, "on_each_pair's_order": {"agree": 23, "disagree": 0, "too_close_to_tell": 5}}, "PBE0-D3(BJ) against ωB97M-V": {"on_each_member's_sign": {"agree": 8, "disagree": 0}, "on_each_pair's_order": {"agree": 26, "disagree": 0, "too_close_to_tell": 2}, "mean_difference": -8.15, "mean_absolute_difference_as_percent_of_the_mean_size": 10.2, "mean_absolute_difference_in_changes_between_members_as_percent_of_their_mean_size": 12.6}, "r²SCAN-D4 against ωB97M-V": {"on_each_member's_sign": {"agree": 8, "disagree": 0}, "on_each_pair's_order": {"agree": 23, "disagree": 0, "too_close_to_tell": 5}, "mean_difference": -2.78, "mean_absolute_difference_as_percent_of_the_mean_size": 7.5, "mean_absolute_difference_in_changes_between_members_as_percent_of_their_mean_size": 10.9}, "ωB97M(2) against ωB97M-V": {"on_each_member's_sign": {"agree": 8, "disagree": 0}, "on_each_pair's_order": {"agree": 26, "disagree": 0, "too_close_to_tell": 2}, "mean_difference": -2.52, "mean_absolute_difference_as_percent_of_the_mean_size": 2.9, "mean_absolute_difference_in_changes_between_members_as_percent_of_their_mean_size": 1.4}, "CCSD(T) against ωB97M-V": {"on_each_member's_sign": {"agree": 5, "disagree": 0}, "on_each_pair's_order": {"agree": 9, "disagree": 0, "too_close_to_tell": 1}, "mean_difference": -2.02, "mean_absolute_difference_as_percent_of_the_mean_size": 4.1, "mean_absolute_difference_in_changes_between_members_as_percent_of_their_mean_size": 4.0}}}]}